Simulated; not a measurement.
{"formula": "CsLiYI5", "space_group": "C2/c", "property": "Bader charges", "method": {"name": "r²SCAN+rVV10, with Bader's analysis of the density", "program": "our DFT code", "known_error": "In our tests on over 100 crystals, our DFT code's and VASP's mean charges of an element differed by 0.01 e in the median, and by about 0.3 e at most, in perchlorates, where our DFT code's match a calculation with all the electrons."}, "notes": ["Sites are numbered by element in the order of the structure's list, and are given only where an element's atoms differ by 0.05 e or more.", "A Bader charge is not an oxidation state: in a salt it's usually smaller, and in an alloy it also counts how the atoms share the space.", "Our own script averages the atoms' charges, and gives any maximum of the density on a bond between two like atoms of a non-metal or metalloid to those atoms.", "The values leave out spin–orbit coupling.", "The remaining notes are on the crystal's structure and ground state.", "The gap of a halide in r²SCAN+rVV10 is typically 25 to 35% too narrow, by our tests.", "With spin–orbit coupling a gap in r²SCAN+rVV10 is usually too narrow, so it needn't be nearer the real one than the gap without."], "values": {"mean_charges_e": {"Cs": 0.83, "Li": 0.9, "Y": 1.99, "I": -0.74}, "charges_of_unlike_sites_e": {"I1": -0.69, "I2": -0.75, "I3": -0.76}, "mean_basin_volumes_Å3": {"Cs": 41.2, "Li": 4.3, "Y": 15.9, "I": 56.2}}, "structure": {"cell": {"a": 9.925, "b": 13.484, "c": 11.141, "beta": 109.72}, "sites": [["Cs", "4e", 0, 0.3617, 0.25], ["Li", "4e", 0, 0.6866, 0.25], ["Y", "4a", 0, 0, 0], ["I", "4e", 0, 0.0831, 0.25], ["I", "8f", 0.1142, 0.201, 0.6052], ["I", "8f", 0.1984, 0.4222, 0.9519]], "relaxed_in": "r²SCAN+rVV10", "starting_structure": "a calculated one from the Alexandria database"}, "ground_state": {"method": "r²SCAN+rVV10", "program": "our DFT code", "energy_above_hull_meV_per_atom": 45, "magnetic_order": "none"}, "notes_on_the_results": {"notes": ["The basins leave out 2% of the cell, where the density is under 0.001 electrons per bohr³."]}, "run_times": {"this_property": ["Our DFT code, r²SCAN+rVV10 single point with Bader charges (16 atoms, 63 k-points): 19 s on 16 vCPUs (AMD EPYC)."]}}